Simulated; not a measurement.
{"formula": "Cs2TlAcBr6", "space_group": "P2_1/c", "property": "Bader charges", "method": {"name": "r²SCAN+rVV10, with Bader's analysis of the density", "program": "our DFT code", "known_error": "In our tests on over 100 crystals, our DFT code's and VASP's mean charges of an element differed by 0.01 e in the median, and by about 0.3 e at most, in perchlorates, where our DFT code's match a calculation with all the electrons."}, "notes": ["A Bader charge is not an oxidation state: in a salt it's usually smaller, and in an alloy it also counts how the atoms share the space.", "Our own script averages the atoms' charges, and gives any maximum of the density on a bond between two like atoms of a non-metal or metalloid to those atoms.", "The values leave out spin–orbit coupling.", "The remaining notes are on the crystal's structure and ground state.", "Without spin–orbit coupling, the gap in r²SCAN+rVV10 of a halide of Tl or Pb is typically about 10% too narrow.", "With spin–orbit coupling a gap in r²SCAN+rVV10 is usually too narrow, so it needn't be nearer the real one than the gap without."], "values": {"mean_charges_e": {"Cs": 0.86, "Tl": 0.69, "Ac": 2.15, "Br": -0.76}, "mean_basin_volumes_Å3": {"Cs": 40.5, "Tl": 32.4, "Ac": 25.3, "Br": 45.0}}, "structure": {"cell": {"a": 7.842, "b": 8.976, "c": 14.06, "beta": 121.71}, "sites": [["Cs", "4e", 0.2089, 0.0907, 0.7528], ["Tl", "2a", 0, 0, 0], ["Ac", "2d", 0.5, 0, 0.5], ["Br", "4e", 0.1316, 0.1727, 0.4537], ["Br", "4e", 0.2842, 0.7038, 0.4482], ["Br", "4e", 0.3616, 0.0298, 0.2562]], "relaxed_in": "r²SCAN+rVV10", "starting_structure": "a calculated one from the Alexandria database"}, "ground_state": {"method": "r²SCAN+rVV10", "program": "our DFT code", "energy_above_hull_meV_per_atom": 59, "magnetic_order": "none"}, "notes_on_the_results": {"notes": ["The basins leave out 3% of the cell, where the density is under 0.001 electrons per bohr³."]}, "run_times": {"this_property": ["Our DFT code, r²SCAN+rVV10 single point with Bader charges (20 atoms, 48 k-points): 41 s on 16 vCPUs (Intel Xeon)."]}}